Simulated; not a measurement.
{"formula": "EuCu3Mn4O12", "space_group": "Im-3", "property": "plasma frequency and Fermi velocity", "method": {"name": "r²SCAN+U (U = 3 eV on Cu and 1.7 eV on Mn)", "program": "The DFT code and BoltzTraP2 26.3.1", "known_error": "In our tests on 28 metals, its plasma frequencies missed the measured ones by 13% in the median and were mostly too high, most of all in the magnets Fe and FeSn, at 1.7 and 2.6 times the measured."}, "notes": ["BoltzTraP2 interpolated the bands from 226 irreducible k-points. The sums over the Fermi surface are at 300 K, without spin–orbit coupling. The plasma frequency is Drude's, unscreened. All electrons are taken to have one mean free path λ, which isn't calculated. Correlations that make electrons heavier are left out.", "These figures depend on the U, and this method can leave a real Mott insulator metallic.", "These are the figures of the magnetic order that is given, and can change much with that order.", "The remaining notes are on the crystal's structure and ground state.", "r²SCAN puts Eu's filled 4f levels too high, which narrows the gap of a compound of divalent Eu or closes it, and its volume can be 5% too small. It also binds trivalent Eu too weakly, by about 0.6 eV for each Eu atom beyond its usual error, in our test against measurement.", "r²SCAN+U can choose the wrong magnetic order, or give one to a crystal that really has none."], "caution": "The crystal's structure or ground state is in some doubt; see the notes after the results.", "structure": {"cell": {"a": 7.273}, "sites": [["Eu", "2a", 0, 0, 0], ["Cu", "6b", 0, 0.5, 0.5], ["Mn", "8c", 0.25, 0.25, 0.25], ["O", "24g", 0, 0.1807, 0.3002]], "relaxed_in": "r²SCAN+U (U = 3 eV on Cu and 1.7 eV on Mn)", "starting_structure": "a calculated one from the Materials Project"}, "values": {"plasma_frequency_eV": 1.92, "rms_fermi_velocity_1e5_m_per_s": 1.84, "resistivity_times_mean_free_path_1e-16_ohm_m2": 40.6, "spin_polarisation_of_current_percent": 99}, "ground_state": {"method": "r²SCAN+U", "program": "dft", "energy_above_hull_meV_per_atom": 0, "magnetic_order": "ferrimagnetic", "kind_of_order_is_decided_in_this_method": false}, "notes_on_the_results": {"notes": ["The mean plasma frequency is 1.92 eV for the majority spin and 0.16 eV for the minority spin, which add in squares. In these sums the two spins have 0.13 and 0.27 states per eV and atom, with root-mean-square velocities of 3.24 and 0.19 × 10⁵ m/s. With one relaxation time, the current's spin polarisation is 99%, in favour of the majority spin.", "The remaining notes are on the crystal's structure and ground state.", "Its Eu has a moment of about 6 μB, which marks it as trivalent, or nearly so. The real trivalent ion has no moment in its ground state, since its orbital moment, which is left out here, cancels its spin. r²SCAN+U also puts its one empty majority-spin 4f level at or just above the Fermi level, which closes any real gap or makes it far too narrow.", "The magnetic order is undecided, since the states that were compared may fill their orbitals differently.", "The crystal comes out as a metal with its U, which suits insulators: a U favours moments, and an order of charges or orbitals that would open a gap can be missed."]}, "run_times": {"this_property": ["r²SCAN+U single point with band energies, 3 runs (20 atoms, 8×8×8 k-mesh, spin-polarised): from 43 s (bands at 77 k-points) to 57 s (bands at 226 k-points) on 16 vCPUs (AMD EPYC), summing to 2.6 min.", "BoltzTraP2, band interpolation and Boltzmann transport, 2 runs (20 atoms, 6 bands): 6 s (77 irreducible k-points) and 6 s (226 irreducible k-points) on 4 vCPUs (AMD EPYC).", "Together these used 42 vCPU-minutes."]}}